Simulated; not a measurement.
{"formula": "ZrPt2Zn2", "space_group": "I4/mmm", "property": "Bader charges", "method": {"name": "r²SCAN, with Bader's analysis of the density", "program": "our DFT code", "known_error": "In our tests on over 100 crystals, our DFT code's and VASP's mean charges of an element differed by 0.01 e in the median, and by about 0.3 e at most, in perchlorates, where our DFT code's match a calculation with all the electrons."}, "notes": ["A Bader charge is not an oxidation state: in a salt it's usually smaller, and in an alloy it also counts how the atoms share the space.", "Our own script averages the atoms' charges, and gives any maximum of the density on a bond between two like atoms of a non-metal or metalloid to those atoms.", "Electrons between the atoms, as in an electride, count as an atom's unless the density has a maximum there.", "The values leave out spin–orbit coupling."], "values": {"mean_charges_e": {"Zr": 1.92, "Pt": -1.34, "Zn": 0.38}, "mean_basin_volumes_Å3": {"Zr": 13.3, "Pt": 22.8, "Zn": 12.5}}, "structure": {"cell": {"a": 3.575, "c": 13.122}, "sites": [["Zr", "2a", 0, 0, 0], ["Pt", "4e", 0, 0, 0.3974], ["Zn", "4d", 0, 0.5, 0.25]], "relaxed_in": "r²SCAN", "starting_structure": "a calculated one from the Alexandria database"}, "ground_state": {"method": "r²SCAN", "program": "our DFT code", "energy_above_hull_meV_per_atom": 80, "magnetic_order": "none"}, "notes_on_the_results": {"notes": ["The remaining notes are on the crystal's structure and ground state.", "Another structure of this formula, one from Alexandria in space group P2_1/m, lies 54 meV per atom below the crystal."]}, "run_times": {"this_property": ["Our DFT code, r²SCAN single point with Bader charges (5 atoms, 1,125 k-points): 23 s on 4 vCPUs (Intel Xeon)."]}}